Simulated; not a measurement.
{"formula": "TeO3", "space_group": "C2/m", "property": "electronic permittivity and Born charges", "method": {"name": "HSE06 perturbation theory, with the ions held, on the structure from r²SCAN+rVV10", "program": "dft", "known_error": "In our tests of HSE06 on 19 crystals without moments, the electronic permittivity was typically 2% from the measured one, and at worst 35% too low."}, "notes": ["The indices and the reflectance, at normal incidence, hold well below the gap and above the vibrations, and the polarisability is by Clausius and Mossotti's relation. A single permittivity is a mean over directions, and the single index and the reflectance follow from the mean electronic permittivity. The principal indices are listed lowest first, and the birefringence is their spread.", "Tensors have x along a and y in the plane of a and b, and a Born tensor is that of the atom at its site's listed position, with a row for each direction of the field. An element's sites are numbered in the structure's order.", "The structure's stability wasn't tested in HSE06.", "The values leave out spin–orbit coupling.", "The remaining notes are on the crystal's structure and ground state.", "The gap in r²SCAN+rVV10 is typically 20 to 30% too narrow, by our tests."], "caution": "The crystal's structure or ground state is in some doubt; see the notes after the results.", "structure": {"cell": {"a": 5.166, "b": 8.939, "c": 4.975, "beta": 109.62}, "sites": [["Te", "4g", 0, 0.1664, 0], ["O", "4i", 0.1961, 0, 0.2314], ["O", "8j", 0.2375, 0.1885, 0.7707]], "relaxed_in": "r²SCAN+rVV10", "starting_structure": "a calculated one from the Alexandria database"}, "values": {"electronic_permittivity": 3.33, "refractive_index": 1.83, "principal_refractive_indices": [1.612, 1.922, 1.924], "birefringence": 0.312, "reflectance_below_the_gap": 0.085, "electronic_polarisability_Å3_per_formula_unit": 5.65, "electronic_permittivity_tensor": [[3.69, 0, -0.01], [0, 3.7, 0], [-0.01, 0, 2.6]], "born_charges_e": [{"site": "Te", "mean": 4.79, "tensor": [[5.77, 0, -0.03], [0, 5.77, 0], [-0.02, 0, 2.82]]}, {"site": "O1", "mean": -1.58, "tensor": [[-1.17, 0, -0.01], [0, -2.68, 0], [-0.1, 0, -0.88]]}, {"site": "O2", "mean": -1.6, "tensor": [[-2.3, -0.66, 0.02], [-0.65, -1.54, -0.02], [0.06, -0.11, -0.97]]}]}, "ground_state": {"method": "r²SCAN+rVV10", "program": "dft", "energy_above_hull_meV_per_atom": 72, "magnetic_order": "none"}, "notes_on_the_results": {"notes": ["Light that passes straight through the layers has indices of 1.922 and 1.924, which differ by 0.002.", "The remaining notes are on the crystal's structure and ground state.", "The crystal lies 72 meV per atom above another structure of this formula, a measured one (COD 7035629) in space group R-3c, whose strongest bonds, judged by their lengths, form a three-dimensional network."]}, "run_times": {"this_property": ["HSE06 single point (8 atoms, 3×3×3 k-mesh): 7 s on 16 vCPUs (AMD EPYC).", "HSE06 DFPT permittivity and Born charges with their ground state (8 atoms, 3×3×3 k-mesh, 4×4×4 k-mesh for the field's response in a reduced basis, 384-point k-mesh for the sum of the electric susceptibility, 3×3×3 k-mesh for the exact exchange in that response): 14 min on 16 vCPUs (AMD EPYC).", "Together these used 3.9 vCPU-hours."]}}